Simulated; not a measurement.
{"formula": "HfGeO4", "space_group": "I4_1/a", "property": "point defect", "of": {"defect": "Tb on Hf's site"}, "method": {"name": "r²SCAN supercell at one k-point, searched from several starting structures in PBEsol, relaxed in VASP, given its energies by single points in our DFT code, corrected for its size, and set against HSE06's band edges, with VASP's changes of energy in a larger supercell of 192 atoms, with the 4f electrons of Tb held in the core, as many as Tb³⁺ has", "program": "VASP 6.6.1 for the supercells' structures, with our DFT code for their energies, our DFT code for the band edges and the permittivity, and pydefect 0.10.1 for the correction", "known_error": "This sort of defect wasn't checked systematically, but donors' levels deeper than 0.1 eV were 0.4 eV from measured ones on average, and anion vacancies' 0.6 eV; any level at which the 4f shell of Tb gains or loses an electron is missing, and so is any charge that needs one, and localised holes were up to 0.8 eV too deep; formation energies were 0.5 eV off for Schottky and Frenkel pairs, nearly all in halides, and a like calculation of neutral oxygen vacancies was 0.8 eV off; those tests had no larger supercell. All those tests but the oxygen vacancies' had VASP's energies for the supercells, and not our DFT code's. The cells weren't relaxed again in our DFT code, which would usually change the energies only slightly. A capture's relaxation and emission peak are more sensitive to that."}, "notes": ["Charges from +1 to −1 were calculated, in a supercell of 96 atoms whose images lie 9.7 Å apart. There, at one mean-value k-point, away from Γ, VASP relaxed 16 defect structures with PBEsol, and then, with r²SCAN, the best at each charge that the defect held. A relaxation stops, often at its first step in the second functional, once it is predicted to gain under 4 meV more in the first or 8 meV in the second, and that gain is counted. One that runs out of steps may have up to 50 meV left. The size correction (after Kumagai and Oba) uses a static permittivity of 13.9 to 17.3 by axis.", "The competing phases have Tb only as trivalent, so a real phase with another valence could raise the defect's least cost.", "The 4f electrons of Tb are held in the core, so any band edge, level or trapping that they would bring is left out.", "The remaining notes are on the crystal's structure and ground state.", "The gap in r²SCAN is typically 20 to 30% too narrow, by our tests."], "caution": "Some of these results are doubtful; see the notes after them.", "values": {"host_band_gap_eV": 6.21, "stable_charges": [1, 0, -1], "transition_levels": [{"charges": "+1/0", "above_valence_band_eV": null, "below_conduction_band_eV": null}, {"charges": "0/-1", "above_valence_band_eV": 0.94, "below_conduction_band_eV": 5.28, "kind": "hole localised at the defect"}], "formation_energy_with_fermi_level_at_valence_band_top_eV": {"+1": null, "0": 1.93, "-1": 2.86}, "formation_energy_with_fermi_level_in_mid_gap_eV": -0.24, "growth_for_these_energies": {"favours_the_defect": "most", "chemical_potentials_from_elements_at_0_K_eV": {"Tb": -8.48, "Hf": -9.21}, "in_equilibrium_with": ["O₂ gas at 1000 K and 1 bar", "solid Tb₂Ge₂O₇ from the Materials Project"]}, "unpaired_electrons_outside_4f_shells": {"+1": null, "0": 1, "-1": 0}, "capture_of_a_carrier": {"charge_before": 0, "captures": "electron", "zero_phonon_line_eV": 5.28, "relaxation_energy_eV": 1.32, "mean_phonon_energy_meV": 59, "huang_rhys_factor": 22.5, "classical_barrier_to_nonradiative_capture_eV": 2.95, "emission_peak_if_radiative_eV": 3.95, "emission_width_at_300_K_eV": 0.73}}, "structure": {"origin_choice": 2, "cell": {"a": 4.854, "c": 10.52}, "sites": [["Hf", "4a", 0, 0.25, 0.125], ["Ge", "4b", 0, 0.25, 0.625], ["O", "16f", 0.1725, 0.0183, 0.2933]], "relaxed_in": "r²SCAN", "starting_structure": "a measured one from the Crystallography Open Database"}, "ground_state": {"method": "r²SCAN", "program": "our DFT code", "energy_above_hull_meV_per_atom": 0, "magnetic_order": "none"}, "notes_on_the_results": {"notes": ["Aligned by the mean electrostatic potential, HSE06's valence-band top lies 0.79 eV below r²SCAN's, and its conduction-band bottom 0.44 eV above r²SCAN's, whose gap is 4.99 eV with the supercell's settings. These values leave out spin–orbit coupling, which hardly changes the ground state's gap. Unless it is said below, a deep level stays put while those edges move, so its depth changes by that edge's shift.", "The formation energies and levels are from single points in our DFT code with r²SCAN, at the same k-point, on the structures that VASP relaxed: the perfect cell's and the defect's at charges of +1, 0 and −1, and also as the trapped hole distorts it. The elements' energies are our DFT code's too, as the chemical potentials are. The structures, the spins, the orbitals that decide which states count, the changes in the larger supercell and the relaxation that follows a capture are VASP's. So are r²SCAN's own gap and band edges above, and the energy by which the perfect crystal traps a carrier, which therefore compares only roughly with the energies here. Our DFT code holds the 4f electrons of Tb in the core too, with an f projector that was set by agreement with VASP.", "With r²SCAN, VASP also relaxed the states that are stable or nearly so in a larger supercell, of 192 atoms whose images lie 13.7 Å apart, and corrected them likewise. That changed their energies by +0.04 eV at +1, +0.03 eV at 0 with the hole trapped and 0.00 eV at −1. The results include those changes, while the structures, the relaxation that follows a capture and any other state's energy are the first cell's.", "The level (+1/0) isn't settled, since if the localised hole comes out too deep, it comes out too near the valence band. At the level (0/−1) the hole is localised on a pair of O that were 2.55 Å apart. Its energy is taken from the orbital that it empties, in the distorted cell with that orbital filled, since r²SCAN would spread it out, and moves with the valence-band top from r²SCAN to HSE06.", "At a charge of −1, it has 8 O at 2.26 to 2.35 Å, where Hf had 8 O at 2.13 to 2.26 Å. At a charge of +1, it has 8 O at 2.22 to 2.41 Å, where Hf had 8 O at 2.13 to 2.26 Å, and one O atom has moved 1.1 Å off its site, and two O have formed a bond of 1.51 Å. At a charge of 0 the defect has the localised hole. It is shared by two O, which close from 2.55 to 2.27 Å and hold 42% and 38% of its orbital.", "At a charge of 0 the defect can capture an electron from the conduction-band bottom, which frees 5.28 eV. The atoms then move, by 3.0 amu^½ Å in mass-weighted distance, and give 1.32 eV to phonons, so the emission peaks at 3.95 eV. Of that relaxation, 0.31 eV is the correction for the cell's size, mostly for the ions' polarisation beyond it. The motion and its forces are only those within the cell. By the forces that set off that motion, the phonons' mean energy is 59 meV, and so the Huang–Rhys factor is 22. That makes the band 0.66 eV wide at half its height in the cold, and 0.73 eV at 300 K. The two states' parabolas cross 2.9 eV up, which is the classical barrier to capture without light. Any error in HSE06's gap passes into these energies. Stiff modes rule the phonons' mean energy, so the Huang–Rhys factor is a lower bound. This isn't the light of a transition within Tb's own d or f shells, which wasn't calculated. The electron is taken from its band's edge, though by this method it first traps itself in this crystal, by 0.56 eV, which would lower the zero-phonon line by as much. In our tests in GaN, this method's emission peaks were 0.15 to 0.9 eV too low.", "By this method a hole also traps itself in the perfect crystal, by 0.50 eV, so no more than the rest of its depth binds it to the defect.", "O₂ is taken as no richer than at 1000 K and 1 bar, and all else is at 0 K. With the Fermi level less than 3.35 eV below the conduction-band bottom its energy is below zero, so it would form until it had pushed the Fermi level back.", "The charge 0 may not be stable, since its hole moves with a band edge that may lie far beyond HSE06's. This Tb has no valence electron left to give once the defect's charge is −1, so at +1 the further holes are on the host's atoms. Only the nearest neighbours are listed, so longer bonds may be left out. HSE06 often makes so wide a gap too narrow, by a few tenths of an eV or, in the widest, by over 2 eV, so levels may lie further from one edge or both than is given, and one just inside the true gap may be missed. The edges' error also passes into the formation energies of charged states, and of those with a shallow or localised carrier.", "With two or more holes, this defect may have a lower structure than the search found, since two O atoms can then bond, and not every pair was tried. So the values that this is likeliest to change aren't given, and the others are for the structures that were found."]}, "run_times": {"this_property": ["Our DFT code, r²SCAN single point, 2 runs: 5 s (12 atoms, 75 k-points) and 27 s (96 atoms, 1 k-point) on 4 vCPUs (Intel Xeon).", "Our DFT code, r²SCAN single point, 4 runs (96 atoms, 1 k-point): from 52 s (charged cell) to 1.7 min (spin-polarised) on 16 vCPUs (Intel Xeon), summing to 4.4 min.", "Our DFT code, HSE06 single point with band energies (12 atoms, 4×4×4 k-mesh, bands at 2 k-points): 31 s on 16 vCPUs (AMD EPYC).", "Our DFT code, r²SCAN single point with band energies (12 atoms, 147 k-points, bands at 4 k-points): 5 s on 4 vCPUs (Intel Xeon 6975P-C).", "Our DFT code, r²SCAN DFPT Γ-point phonons, permittivity and Born charges with their ground state (12 atoms, 75 k-points, further k-points of its own for the field's response): 48 s on 4 vCPUs (Intel Xeon 6975P-C).", "pydefect, finite-size charge corrections, 25 runs: 1 to 5 s each on 4 vCPUs, summing to 75 s.", "Our DFT code, r²SCAN single point with band energies (12 atoms, 147 k-points, bands at 18 k-points): 19 s on 4 vCPUs (Intel Xeon).", "Its runs, timed or not, include those on the perfect crystal, and any on an element, but not those behind its hull of competing phases."]}}